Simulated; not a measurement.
{"formula": "Mg4HfPt15", "space_group": "P4/mmm", "property": "electric field gradients and quadrupole couplings", "method": {"name": "r²SCAN", "program": "dft", "known_error": "These runs use's own PAW data, which differ from the ground state's."}, "notes": ["The gradients are for atoms at rest. Vzz is the tensor's principal value of largest size. A coupling is the size of eQVzz/h, for the isotope's tabulated quadrupole moment Q (Stone, IAEA, INDC(NDS)-0833, 2021). A site's number counts its element's sites in the structure's order.", "Spin–orbit coupling is left out, which can move the gradients at and beside Hf and Pt. In our tests it moved some heavy elements' by next to nothing, and Bi's in Bi₂Se₃ by over half."], "caution": "Some of these results are doubtful; see the notes after them.", "structure": {"cell": {"a": 3.948, "c": 19.674}, "sites": [["Mg", "2g", 0, 0, 0.2032], ["Mg", "2g", 0, 0, 0.4004], ["Hf", "1a", 0, 0, 0], ["Pt", "1c", 0.5, 0.5, 0], ["Pt", "2e", 0, 0.5, 0.5], ["Pt", "2h", 0.5, 0.5, 0.2019], ["Pt", "2h", 0.5, 0.5, 0.4009], ["Pt", "4i", 0, 0.5, 0.1018], ["Pt", "4i", 0, 0.5, 0.3015]], "relaxed_in": "r²SCAN", "starting_structure": "a guess, made by putting other elements into another crystal's structure, and relaxing or resizing it with learned potentials"}, "values": {"sites": {"Mg1": {"Vzz_1e21_V_per_m2": 0.09, "asymmetry": 0.0, "isotope": "25Mg", "quadrupole_coupling_size_MHz": 0.422, "highest_NQR_line_MHz": 0.127}, "Mg2": {"Vzz_1e21_V_per_m2": 0.01}, "Hf": {"Vzz_1e21_V_per_m2": -2.03, "asymmetry": 0.0, "isotope": "177Hf", "quadrupole_coupling_size_MHz": 166, "highest_NQR_line_MHz": 35.5}, "Pt1": {"Vzz_1e21_V_per_m2": -10.8, "asymmetry": 0.0, "Vzz_axis": "along c"}, "Pt2": {"Vzz_1e21_V_per_m2": -6.98, "asymmetry": 0.25, "Vzz_axis": "at right angles to c"}, "Pt3": {"Vzz_1e21_V_per_m2": -3.77, "asymmetry": 0.0, "Vzz_axis": "along c"}, "Pt4": {"Vzz_1e21_V_per_m2": -5.91, "asymmetry": 0.0, "Vzz_axis": "along c"}, "Pt5": {"Vzz_1e21_V_per_m2": -6.44, "asymmetry": 0.19, "Vzz_axis": "at right angles to c"}, "Pt6": {"Vzz_1e21_V_per_m2": -5.68, "asymmetry": 0.58, "Vzz_axis": "at right angles to c"}}}, "ground_state": {"method": "r²SCAN", "program": "dft", "energy_above_hull_meV_per_atom": 4, "magnetic_order": "none"}, "notes_on_the_results": {"notes": ["By Löwdin's projections in the DFT code, Pt1's d orbitals hold 8.95 electrons, and dxy + dx²−y² − (dxz + dyz)/2 − dz² is 0.00, with z along the axis of Vzz; Pt2's d orbitals hold 9.09 electrons, and dxy + dx²−y² − (dxz + dyz)/2 − dz² is +0.14, with z along the axis of Vzz; Pt5's d orbitals hold 9.01 electrons, and dxy + dx²−y² − (dxz + dyz)/2 − dz² is +0.08, with z along the axis of Vzz. These counts move charge from anions to cations, so they compare only between sites with like neighbours, and to about 0.03 electron. A positive imbalance makes Vzz more positive, but uneven p orbitals, which aren't counted, often outweigh it.", "The gradient at Pt1, Pt2, Pt3, Pt4, Pt5 and Pt6 is what is left of large parts that cancel.", "At Mg1, Mg2 and Hf, a coarser mesh of k-points may change the gradient by up to a quarter, or by 0.04 × 10²¹ V/m² where it is small.", "We haven't compared a gradient at Pt1, Pt2, Pt3, Pt4, Pt5 and Pt6 with measurement, so the known error doesn't cover it.", "At Mg2 the asymmetry comes out as 0.00, and 25Mg's coupling and highest NQR line as 0.061 and 0.018 MHz. Only Vzz is given as a value, and it shows only that the gradient is near zero, since in a metal so small a one may be mostly the k-mesh's noise."]}, "run_times": {"this_property": ["r²SCAN single point with electric field gradients (20 atoms, 676 k-points): 2.2 min on 4 vCPUs (Intel Xeon).", "r²SCAN single point with electric field gradients on a coarser k-mesh as a check (20 atoms, 324 k-points): 2.5 min on 4 vCPUs (Intel Xeon).", "r²SCAN single point (20 atoms, 864 k-points): 78 s on 16 vCPUs (Intel Xeon).", "Together these used 40 vCPU-minutes."]}}